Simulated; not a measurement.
{"series": "Ions by the loss of Cl from SnCl2Brₙ, in the gas", "what_changes": "the number of Br ligands, n", "about": "These values are gathered from the members' own records, and the series may have further members that aren't given here. A pair of members is compared in the methods that have both. The methods disagree on it if two put it in opposite orders, each by more than any stated margin, and it's otherwise too close to tell if one is within that margin. Signs are counted likewise. A percentage is null where the mean size is within the margin. Agreement between methods doesn't show that they're right.", "quantities": [{"quantity": "the threshold at 0 K of dissociative attachment, with the electron on what is lost, in eV", "methods_and_checks": ["A threshold is the least energy that an electron has to bring for the parts at rest, with no barrier or resonance calculated, and a negative one means that the step gives out energy. Single points in PySCF, in a triple-zeta basis with diffuse functions (quadruple zeta for CCSD(T)), on ωB97X-D3(BJ) structures, with a shared spin–orbit shift and, unless the value is vertical, zero-point energy. A member may never have been made. Each ion has the lowest form that any start reached. Other isomers weren't searched for, and may lie lower. Thresholds of attachment aren't checked against measurements."], "members": [{"member": "e⁻ + SnCl2 → SnCl + Cl⁻", "ωB97M-V": 0.33, "PBE0-D3(BJ)": 0.4, "r²SCAN-D4": 0.4, "B2GP-PLYP-D3(BJ)": 0.4, "CCSD(T)": 0.37}, {"member": "e⁻ + SnCl2Br → SnClBr + Cl⁻", "ωB97M-V": -1.68, "PBE0-D3(BJ)": -1.56, "r²SCAN-D4": -1.51, "B2GP-PLYP-D3(BJ)": -1.72, "CCSD(T)": -1.7}, {"member": "e⁻ + SnCl2Br2 → SnClBr2 + Cl⁻", "ωB97M-V": -0.08, "PBE0-D3(BJ)": -0.1, "r²SCAN-D4": -0.16, "B2GP-PLYP-D3(BJ)": -0.08, "CCSD(T)": 0.01}], "agreement": {"margin": 0.05, "all methods": {"on_each_member's_sign": {"agree": 2, "disagree": 0, "too_close_to_tell": 1}, "on_each_pair's_order": {"agree": 3, "disagree": 0}}, "PBE0-D3(BJ) against ωB97M-V": {"on_each_member's_sign": {"agree": 3, "disagree": 0}, "on_each_pair's_order": {"agree": 3, "disagree": 0}, "mean_difference": 0.0567, "mean_absolute_difference_as_percent_of_the_mean_size": 10.0, "mean_absolute_difference_in_changes_between_members_as_percent_of_their_mean_size": 7.0}, "r²SCAN-D4 against ωB97M-V": {"on_each_member's_sign": {"agree": 3, "disagree": 0}, "on_each_pair's_order": {"agree": 3, "disagree": 0}, "mean_difference": 0.0533, "mean_absolute_difference_as_percent_of_the_mean_size": 15.3, "mean_absolute_difference_in_changes_between_members_as_percent_of_their_mean_size": 12.4}, "B2GP-PLYP-D3(BJ) against ωB97M-V": {"on_each_member's_sign": {"agree": 3, "disagree": 0}, "on_each_pair's_order": {"agree": 3, "disagree": 0}, "mean_difference": 0.01, "mean_absolute_difference_as_percent_of_the_mean_size": 5.3, "mean_absolute_difference_in_changes_between_members_as_percent_of_their_mean_size": 5.5}, "CCSD(T) against ωB97M-V": {"on_each_member's_sign": {"agree": 2, "disagree": 0, "too_close_to_tell": 1}, "on_each_pair's_order": {"agree": 3, "disagree": 0}, "mean_difference": 0.0367, "mean_absolute_difference_as_percent_of_the_mean_size": 7.2, "mean_absolute_difference_in_changes_between_members_as_percent_of_their_mean_size": 5.5}}}, {"quantity": "the threshold at 0 K of dissociative ionisation, in eV", "methods_and_checks": ["A threshold is the least energy that an electron has to bring for the parts at rest, with no barrier or resonance calculated, and a negative one means that the step gives out energy. Single points in PySCF, in a triple-zeta basis with diffuse functions (quadruple zeta for CCSD(T)), on ωB97X-D3(BJ) structures, with a shared spin–orbit shift and, unless the value is vertical, zero-point energy. A member may never have been made. Each ion has the lowest form that any start reached. Other isomers weren't searched for, and may lie lower. The check that follows covers only the members that are marked as within it. On 16 measured thresholds of dissociative ionisation (of halomethanes, three hydrides and three carbonyls), ωB97M-V is off by a mean of 0.25 eV (2.1%), which passes the limit of 3% that was set beforehand, as do its trends."], "members": [{"member": "e⁻ + SnCl2 → SnCl⁺ + Cl + 2 e⁻", "ωB97M-V": 11.07, "PBE0-D3(BJ)": 11.11, "r²SCAN-D4": 11.21, "B2GP-PLYP-D3(BJ)": 11.03, "CCSD(T)": 11.06}, {"member": "e⁻ + SnCl2Br → SnClBr⁺ + Cl + 2 e⁻", "ωB97M-V": 11.6, "PBE0-D3(BJ)": 11.56, "r²SCAN-D4": 11.64, "B2GP-PLYP-D3(BJ)": 11.51, "CCSD(T)": 11.57}, {"member": "e⁻ + SnCl2Br2 → SnClBr2⁺ + Cl + 2 e⁻", "ωB97M-V": 11.89, "PBE0-D3(BJ)": 11.82, "r²SCAN-D4": 11.88, "B2GP-PLYP-D3(BJ)": 11.8, "CCSD(T)": 11.88}], "agreement": {"margin": 0.05, "all methods": {"on_each_member's_sign": {"agree": 3, "disagree": 0}, "on_each_pair's_order": {"agree": 3, "disagree": 0}}, "PBE0-D3(BJ) against ωB97M-V": {"on_each_member's_sign": {"agree": 3, "disagree": 0}, "on_each_pair's_order": {"agree": 3, "disagree": 0}, "mean_difference": -0.0233, "mean_absolute_difference_as_percent_of_the_mean_size": 0.4, "mean_absolute_difference_in_changes_between_members_as_percent_of_their_mean_size": 13.4}, "r²SCAN-D4 against ωB97M-V": {"on_each_member's_sign": {"agree": 3, "disagree": 0}, "on_each_pair's_order": {"agree": 3, "disagree": 0}, "mean_difference": 0.0567, "mean_absolute_difference_as_percent_of_the_mean_size": 0.5, "mean_absolute_difference_in_changes_between_members_as_percent_of_their_mean_size": 18.3}, "B2GP-PLYP-D3(BJ) against ωB97M-V": {"on_each_member's_sign": {"agree": 3, "disagree": 0}, "on_each_pair's_order": {"agree": 3, "disagree": 0}, "mean_difference": -0.0733, "mean_absolute_difference_as_percent_of_the_mean_size": 0.6, "mean_absolute_difference_in_changes_between_members_as_percent_of_their_mean_size": 6.1}, "CCSD(T) against ωB97M-V": {"on_each_member's_sign": {"agree": 3, "disagree": 0}, "on_each_pair's_order": {"agree": 3, "disagree": 0}, "mean_difference": -0.0167, "mean_absolute_difference_as_percent_of_the_mean_size": 0.1, "mean_absolute_difference_in_changes_between_members_as_percent_of_their_mean_size": 2.4}}}, {"quantity": "the threshold at 0 K of dissociative attachment, with the electron on what remains, in eV", "methods_and_checks": ["A threshold is the least energy that an electron has to bring for the parts at rest, with no barrier or resonance calculated, and a negative one means that the step gives out energy. Single points in PySCF, in a triple-zeta basis with diffuse functions (quadruple zeta for CCSD(T)), on ωB97X-D3(BJ) structures, with a shared spin–orbit shift and, unless the value is vertical, zero-point energy. A member may never have been made. Each ion has the lowest form that any start reached. Other isomers weren't searched for, and may lie lower. Thresholds of attachment aren't checked against measurements."], "members": [{"member": "e⁻ + SnCl2 → SnCl⁻ + Cl", "ωB97M-V": 2.61, "PBE0-D3(BJ)": 2.54, "r²SCAN-D4": 2.52, "B2GP-PLYP-D3(BJ)": 2.6, "CCSD(T)": 2.53}, {"member": "e⁻ + SnCl2Br → SnClBr⁻ + Cl", "ωB97M-V": 0.24, "PBE0-D3(BJ)": 0.29, "r²SCAN-D4": 0.35, "B2GP-PLYP-D3(BJ)": 0.17, "CCSD(T)": 0.17}, {"member": "e⁻ + SnCl2Br2 → SnClBr2⁻ + Cl", "ωB97M-V": -0.53, "PBE0-D3(BJ)": -0.51, "r²SCAN-D4": -0.51, "B2GP-PLYP-D3(BJ)": -0.63, "CCSD(T)": -0.56}], "agreement": {"margin": 0.05, "all methods": {"on_each_member's_sign": {"agree": 3, "disagree": 0}, "on_each_pair's_order": {"agree": 3, "disagree": 0}}, "PBE0-D3(BJ) against ωB97M-V": {"on_each_member's_sign": {"agree": 3, "disagree": 0}, "on_each_pair's_order": {"agree": 3, "disagree": 0}, "mean_difference": 0.0, "mean_absolute_difference_as_percent_of_the_mean_size": 4.1, "mean_absolute_difference_in_changes_between_members_as_percent_of_their_mean_size": 3.8}, "r²SCAN-D4 against ωB97M-V": {"on_each_member's_sign": {"agree": 3, "disagree": 0}, "on_each_pair's_order": {"agree": 3, "disagree": 0}, "mean_difference": 0.0133, "mean_absolute_difference_as_percent_of_the_mean_size": 6.5, "mean_absolute_difference_in_changes_between_members_as_percent_of_their_mean_size": 6.4}, "B2GP-PLYP-D3(BJ) against ωB97M-V": {"on_each_member's_sign": {"agree": 3, "disagree": 0}, "on_each_pair's_order": {"agree": 3, "disagree": 0}, "mean_difference": -0.06, "mean_absolute_difference_as_percent_of_the_mean_size": 5.3, "mean_absolute_difference_in_changes_between_members_as_percent_of_their_mean_size": 2.9}, "CCSD(T) against ωB97M-V": {"on_each_member's_sign": {"agree": 3, "disagree": 0}, "on_each_pair's_order": {"agree": 3, "disagree": 0}, "mean_difference": -0.06, "mean_absolute_difference_as_percent_of_the_mean_size": 5.3, "mean_absolute_difference_in_changes_between_members_as_percent_of_their_mean_size": 1.6}}}]}